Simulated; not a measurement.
{"formula": "Bi2(SeO3)2(SeO4)", "space_group": "C2/c", "property": "infrared spectrum", "method": {"name": "r²SCAN, from the harmonic vibrations at Γ and the Born charges", "program": "dft", "known_error": "In our tests of r²SCAN on 200 measured infrared and Raman lines of 41 crystals, half of the frequencies were within 1.6% and nine in ten within 7%, soft ones worst, but no intensity was compared with a measurement."}, "notes": ["By symmetry, the optical modes are 22Ag + 23Bg, seen in Raman spectra alone; and 21Au + 21Bu, seen in infrared spectra alone.", "The lines are at their harmonic, transverse frequencies. Stability away from Γ wasn't calculated. Only some are described one by one, mostly the strongest. Intensities are areas, averaged over directions and for a mole of the formula as it's written. A relative one has the largest as 100. Brackets give the direction of the field that is absorbed. Only the main shares of the kinetic energy are given. A line with no motion named may still stretch bonds.", "The values leave out spin–orbit coupling.", "The remaining notes are on the crystal's structure and ground state.", "With spin–orbit coupling a gap in r²SCAN is usually too narrow, so it needn't be nearer the real one than the gap without."], "caution": "Some of these results are doubtful; see the notes after them.", "structure": {"cell": {"a": 16.002, "b": 7.569, "c": 8.092, "beta": 113.03}, "sites": [["Bi", "8f", 0.18, 0.1535, 0.1506], ["Se", "4e", 0, 0.8922, 0.25], ["Se", "8f", 0.1262, 0.4273, 0.4671], ["O", "8f", 0.0195, 0.227, 0.9318], ["O", "8f", 0.0927, 0.0133, 0.3052], ["O", "8f", 0.1297, 0.3748, 0.2653], ["O", "8f", 0.1913, 0.2715, 0.6112], ["O", "8f", 0.2052, 0.3993, 0.0183]], "relaxed_in": "r²SCAN", "starting_structure": "a measured one from the Crystallography Open Database"}, "values": {"infrared_active_lines": 42, "strongest_line_cm-1": 711, "its_intensity_km_per_mol": 2476, "total_intensity_km_per_mol": 11469, "highest_polar_longitudinal_frequency_cm-1": 914, "lines": [{"frequency_cm-1": 44, "symmetry": "Au (∥ b)", "relative_intensity": 0, "raman_active": false, "kinetic_energy": "Bi 67%, O 17%, Se 16%"}, {"frequency_cm-1": 112, "symmetry": "Bu (⊥ b)", "relative_intensity": 13, "raman_active": false, "kinetic_energy": "O 44%, Bi 32%, Se 24%"}, {"frequency_cm-1": 367, "symmetry": "Bu (⊥ b)", "relative_intensity": 27, "raman_active": false, "kinetic_energy": "O 84%, Se 15%", "motion": "bends SeO₃ groups"}, {"frequency_cm-1": 384, "symmetry": "Bu (⊥ b)", "relative_intensity": 23, "raman_active": false, "kinetic_energy": "O 79%, Se 21%", "motion": "bends SeO₄ groups"}, {"frequency_cm-1": 440, "symmetry": "Bu (⊥ b)", "relative_intensity": 17, "raman_active": false, "kinetic_energy": "O 73%, Se 26%", "motion": "bends SeO₄ groups"}, {"frequency_cm-1": 488, "symmetry": "Bu (⊥ b)", "relative_intensity": 15, "raman_active": false, "kinetic_energy": "O 88%", "motion": "bends SeO₃ groups"}, {"frequency_cm-1": 590, "symmetry": "Au (∥ b)", "relative_intensity": 89, "raman_active": false, "kinetic_energy": "O 81%, Se 19%", "motion": "stretches Se–O antisymmetrically"}, {"frequency_cm-1": 711, "symmetry": "Bu (⊥ b)", "relative_intensity": 100, "raman_active": false, "kinetic_energy": "O 84%, Se 16%", "motion": "stretches Se–O antisymmetrically"}, {"frequency_cm-1": 837, "symmetry": "Bu (⊥ b)", "relative_intensity": 27, "raman_active": false, "kinetic_energy": "O 79%, Se 21%", "motion": "stretches Se–O antisymmetrically"}, {"frequency_cm-1": 879, "symmetry": "Bu (⊥ b)", "relative_intensity": 29, "raman_active": false, "kinetic_energy": "O 79%, Se 21%", "motion": "stretches Se–O antisymmetrically"}], "all_absorbing_lines_cm-1": [44, 48, 69, 70, 99, 103, 108, 112, 123, 137, 139, 153, 162, 168, 182, 191, 205, 230, 242, 254, 268, 283, 353, 367, 378, 384, 394, 404, 423, 440, 462, 488, 590, 599, 711, 743, 799, 812, 837, 840, 853, 879], "their_relative_intensities": [0, 1, 4, 1, 5, 9, 0, 13, 7, 5, 3, 2, 1, 2, 0, 3, 2, 2, 2, 1, 4, 1, 6, 27, 7, 23, 2, 6, 3, 17, 1, 15, 89, 7, 100, 1, 13, 10, 27, 1, 13, 29]}, "ground_state": {"method": "r²SCAN", "program": "dft", "energy_above_hull_meV_per_atom": 0, "magnetic_order": "none"}, "notes_on_the_results": {"notes": ["The second strongest line, at 590 cm⁻¹, is 89% as strong as the strongest, so a small error could make them change places.", "The Born charges, as means over directions and each element's atoms, are 4.70 for Bi, 3.35 for Se and −1.95 for O.", "The remaining notes are on the crystal's structure and ground state.", "The ground state's band edges weren't searched for again with spin–orbit coupling, so its gap with that may be too wide.", "Without spin–orbit coupling, a wide gap in r²SCAN of an oxide of Bi is typically within about 10% of the measured edge of absorption."]}, "run_times": {"this_property": ["r²SCAN DFPT Γ-point phonons, permittivity and Born charges with their ground state (30 atoms, 3×3×3 k-mesh, 4×4×4 k-mesh for the field's response in a reduced basis): 37 min on 16 vCPUs (Intel Xeon)."]}}